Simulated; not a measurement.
{"film": "amorphous InGaZnO₄", "defect": "one added H", "method": "Plane-wave PAW DFT in VASP 6.6.1, with the potentials In_d, Ga_d_GW, Zn, O and H, at 450 eV, in a periodic amorphous cell of about 72 metal atoms, made self-consistent at the one k-point (¼, ¼, ¼). Each run begins with a rough one in PBEsol, which in a charged cell gives a BRMIX warning, as it starts from neutral atoms. Every run is a single point at a structure that r²SCAN relaxed in our DFT code, in a cell that a learned potential had quenched. A defect's structure is a minimum from a search about one site. It needn't be the lowest there, nor its charge the stable one. The cell has one defect for about 100 O, and a uniform background cancels any charge. Its O are matched to the perfect film's by the least movement, which also names any vacant site, and a distance from the defect is from the nearest of that site and its H. r²SCAN and LAK are meta-GGAs, and HSE06 is a screened hybrid. A hyperfine coupling, as ESR or ENDOR sees it, is between the cell's one unpaired electron and a nucleus, with the atoms at rest, scalar relativity and no spin–orbit coupling. It has an isotropic (Fermi contact) part and a dipolar one, and its principal values include both. The core's polarisation is included for O, and left out for the metals. The nuclear g-factors are 5.586 for ¹H, −0.758 for ¹⁷O, 1.231 for ¹¹⁵In, 1.344 for ⁶⁹Ga and 0.350 for ⁶⁷Zn, from PySCF's table. An atom's spin is that within its own sphere, so the atoms' spins add up to less than one, and H's small sphere holds only about 37% of a neutral H atom's. The spread is the share of the atoms over which the spin lies, by the participation ratio of their spins' sizes. The pattern's standard deviation is that in field of all the ESR lines together, resolved splittings included, from the couplings of all the cell's In, Ga and H, taken as those isotopes, over all directions, at a g of 2 and in a much greater field. It isn't one line's width, and where one nucleus gives most of it, ESR may see separate lines. In, Ga and Zn count as bonded to O within 2.65, 2.35 and 2.5 Å, and to H within 2.45, 2.2 and 2.25, and H to O within 1.3.", "film's_making": "The film is modelled by 8 cubic, periodic and stoichiometric cells of 168 atoms, with no surface and no hydrogen of their own. A learned potential cooled each from a melt, at 10 K/ps from 1,900 to 700 K, at no pressure. r²SCAN relaxed the cells to zero pressure, though a cube keeps a shear stress of about 1 GPa, and aged them: it put a vacancy (neutral, and +2) or a proton at each O, or a hydride beside each metal atom, relaxed, undid that and relaxed again, and kept any form that was over 0.04 eV lower with no O–O or metal–metal bond. A wider search can still find lower ones. A sputtered or ALD film isn't made so, and its structure may differ.", "known_errors": "Such a form is almost never the stable one, and many sites have none. Of about 2,100, 99% lay over the mean of the two neighbouring charges in HSE06, and a neutral H atom by 1.7 to 3.2 eV. In eight small radicals in r²SCAN, each element's largest principal values were on average within 3% of those of PySCF with all electrons. In another, whose spin lies in a p orbital of O, r²SCAN's isotropic part there was 50% too large, and HSE06's 4%. At a Zn with spin in its d shell, the core's term that is left out can exceed the isotropic coupling. In six defects' cells in r²SCAN, four k-points moved the largest isotropic coupling by at most 3%, though in three the gap closed, so a larger cell, which wasn't tried, might not hold the electron so. LAK's and HSE06's values are at r²SCAN's structure, and would differ at their own. No second code has repeated a film.", "lab_check": "Against the largest principal values at ten nuclei, of interstitial Zn in ZnSe, H in CaF₂, muonium in MgO and the radicals ZnH, GaO and InO, HSE06's median miss was 5%, with eight within 30%, which passes our bars of 15% and three quarters. r²SCAN's was 5%, and LAK's 6%. But the only Ga and In among them, in GaO and InO, were 46 and 68% too small in HSE06, 30 and 44% in r²SCAN, and 10 and 12% in LAK. We found no measured coupling of a vacancy, or in a film.", "series": "Hyperfine couplings: added H atoms in amorphous InGaZnO₄", "cell": {"name": "cell 2, site 134", "atoms_with_no_defect": "In24 Ga24 Zn24 O96", "side_Å": 12.93, "film's_density_g/cm³": 5.84}, "charge": "0", "hydrogen_is": "H on metal", "about_this_form": ["This form is a minimum in r²SCAN, but not in HSE06. Relaxing it in HSE06 in our DFT code led to another structure, with a move of 1.6 Å and a formation energy about 0.1 eV lower. All values here, HSE06's included, are at r²SCAN's structure."], "electrons": "one fewer than O²⁻, OH⁻, H⁻ and H₂ need, as with a neutral H atom or a hole on O", "energy_over_the_mean_of_the_two_neighbouring_charges'_forms_(at_−1,_the_one_that_was_searched_as_H⁻_on_metal)_in_HSE06_in_dft,_which_is_positive_if_this_form_is_never_the_stable_one_eV": 2.19, "spin's_spread": {"r²SCAN": 0.025, "LAK": 0.025, "HSE06": 0.022}, "atom_with_the_most_spin_in_its_sphere": {"r²SCAN": "H 168", "LAK": "H 168", "HSE06": "H 168"}, "nuclei,_which_are_any_H_and_the_atoms_with_the_most_spin_or_contact_density": [{"nucleus": "¹H of atom 168", "neighbours_(and_how_many_O_each_metal_has)": "Zn at 1.85 Å (4 O); nearest O at 2.37 and 2.59 Å", "spin_in_s,_p_and_d": {"r²SCAN": "0.288 0.000 0.000", "LAK": "0.288 0.000 0.000", "HSE06": "0.305 0.000 0.000"}, "isotropic_coupling_MHz": {"HSE06": 1153}, "principal_values_MHz": {"HSE06": [1148, 1155, 1156]}}, {"nucleus": "¹⁷O of atom 76", "neighbours_(and_how_many_O_each_metal_has)": "Ga at 1.80 Å (4 O), Zn at 1.86 Å (4 O), In at 2.18 Å (6 O)", "from_the_defect_Å": 2.37, "in_the_perfect_film": "Ga at 1.80 Å (4 O), Zn at 1.86 Å (4 O), In at 2.18 Å (6 O)", "moved_from_there_Å": 0.2, "spin_in_s,_p_and_d": {"r²SCAN": "0.005 0.123 0.000", "LAK": "0.005 0.134 0.000", "HSE06": "0.005 0.117 0.000"}, "isotropic_coupling_MHz": {"HSE06": -36.8}, "principal_values_MHz": {"HSE06": [-13.6, -13.9, -82.8]}}, {"nucleus": "⁶⁷Zn of atom 55", "neighbours": "O at 1.86, 1.97, 2.01 and 2.06 Å; H at 1.85 Å; nearest metal Zn at 2.81 Å", "from_the_defect_Å": 1.85, "in_the_perfect_film": "O at 1.86, 1.97, 1.97 and 2.00 Å; nearest metal Zn at 2.86 Å", "moved_from_there_Å": 0.15, "spin_in_s,_p_and_d": {"r²SCAN": "-0.014 0.000 0.065", "LAK": "-0.016 -0.003 0.070", "HSE06": "-0.012 0.003 0.054"}, "isotropic_coupling_MHz": {"HSE06": -57.8}, "principal_values_MHz": {"HSE06": [-43.9, -59.0, -70.6]}}, {"nucleus": "¹⁷O of atom 146", "neighbours_(and_how_many_O_each_metal_has)": "Zn at 1.87 Å (4 O), Zn at 2.01 Å (4 O), Zn at 2.07 Å (6 O), In at 2.14 Å (6 O)", "from_the_defect_Å": 2.59, "in_the_perfect_film": "Zn at 1.87 Å (4 O), Zn at 2.00 Å (4 O), In at 2.13 Å (6 O), Zn at 2.20 Å (6 O)", "moved_from_there_Å": 0.09, "spin_in_s,_p_and_d": {"r²SCAN": "0.002 0.044 0.000", "LAK": "0.002 0.045 0.000", "HSE06": "0.002 0.040 0.000"}, "isotropic_coupling_MHz": {"HSE06": -16.1}, "principal_values_MHz": {"HSE06": [-8.0, -8.1, -32.2]}}, {"nucleus": "¹¹⁵In of atom 16", "neighbours": "O at 2.09, 2.10, 2.14, 2.15 and 2.20 Å; nearest metal In at 3.23 Å", "from_the_defect_Å": 2.67, "in_the_perfect_film": "O at 2.10, 2.10, 2.13, 2.15 and 2.20 Å; nearest metal In at 3.24 Å", "moved_from_there_Å": 0.05, "spin_in_s,_p_and_d": {"r²SCAN": "-0.003 -0.002 0.003", "LAK": "-0.003 -0.002 0.003", "HSE06": "-0.003 -0.002 0.003"}, "isotropic_coupling_MHz": {"HSE06": -68.4}, "principal_values_MHz": {"HSE06": [-63.9, -70.3, -70.9]}}, {"nucleus": "⁶⁹Ga of atom 41", "neighbours": "O at 1.80, 1.87, 1.87 and 1.89 Å; nearest metal Ga at 3.12 Å", "from_the_defect_Å": 3.16, "in_the_perfect_film": "O at 1.80, 1.87, 1.88 and 1.90 Å; nearest metal Ga at 3.13 Å", "moved_from_there_Å": 0.05, "spin_in_s,_p_and_d": {"r²SCAN": "-0.001 -0.001 0.001", "LAK": "-0.002 -0.002 0.001", "HSE06": "-0.001 -0.001 0.000"}, "isotropic_coupling_MHz": {"HSE06": -16.6}, "principal_values_MHz": {"HSE06": [-15.6, -16.8, -17.4]}}, {"nucleus": "¹¹⁵In of atom 11", "neighbours": "O at 2.14, 2.17, 2.18, 2.18, 2.19 and 2.29 Å; nearest metal In at 3.22 Å", "from_the_defect_Å": 3.72, "in_the_perfect_film": "O at 2.14, 2.18, 2.18, 2.19, 2.20 and 2.32 Å; nearest metal In at 3.24 Å", "moved_from_there_Å": 0.04, "spin_in_s,_p_and_d": {"r²SCAN": "-0.001 -0.001 0.001", "LAK": "-0.001 -0.001 0.001", "HSE06": "-0.001 -0.001 0.001"}, "isotropic_coupling_MHz": {"HSE06": -18.1}, "principal_values_MHz": {"HSE06": [-17.5, -18.2, -18.5]}}], "ESR_pattern's_standard_deviation_mT": {"whole": {"r²SCAN": 21.4, "LAK": 21.5, "HSE06": 22.0}, "without_the_nucleus_that_adds_most": {"r²SCAN": 8.3, "LAK": 8.7, "HSE06": 7.7}}, "run_times": ["r²SCAN single point with spin, and hyperfine couplings, in VASP (169 atoms): 3,138 s on 16 vCPUs (AMD EPYC).", "LAK single point with spin, and hyperfine couplings, in VASP (169 atoms): 2,141 s on 16 vCPUs (AMD EPYC).", "HSE06 single point with spin, and hyperfine couplings, in VASP (169 atoms): 4,053 s on 32 vCPUs (Intel Xeon)."]}